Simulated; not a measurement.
{"formula": "Al2Si4O11", "space_group": "P-1", "property": "core-level binding energy in X-ray photoemission", "of": {"line": "Si 2p3/2"}, "method": {"name": "HSE06 without the valence electrons' spin–orbit coupling, with a core electron taken out of one atom in a supercell of 68 atoms, and the valence electrons relaxed (ΔSCF)", "program": "dft", "known_error": "In our tests without moments, this calculation in HSE06 missed 25 measured lines of B to Ti by 0.45 eV on average, mostly on the low side."}, "notes": ["The hole leaves the supercell charged. The DFT code adds 0.92 eV for its periodic images, with the electrons' permittivity of 2.3 to 2.4 that it gives in r²SCAN.", "Counted from the valence band's top, an energy tells as much of that top as of the atom's charge, and a spectrum that is counted from the Fermi level would lie higher.", "The sites of Si are numbered as the structure lists them, and a value without a site is the mean over its atoms.", "The energies are the calculation's own, with no measured line to set their scale. In the supercell, the DFT code's search for a lower state of the electrons was off. Satellites, vibrations and surfaces are left out.", "The remaining notes are on the crystal's structure and ground state.", "The gap in r²SCAN+rVV10 is typically 20 to 30% too narrow, by our tests."], "values": {"binding_energy_from_the_valence_band_top_eV": 100.31, "binding_energy_from_the_valence_band_top_by_site_eV": {"Si1": 100.29, "Si2": 100.32}, "counted_from": "the valence band's top"}, "structure": {"cell": {"a": 5.181, "b": 5.188, "c": 9.363, "alpha": 85.86, "beta": 79.26, "gamma": 61.36}, "sites": [["Al", "2i", 0.1879, 0.1873, -0.0002], ["Si", "2i", 0.2325, 0.5103, 0.7021], ["Si", "2i", 0.4128, 0.137, 0.2993], ["O", "1a", 0, 0, 0], ["O", "2i", 0.0612, 0.2811, 0.3687], ["O", "2i", 0.1163, 0.4895, 0.8749], ["O", "2i", 0.3998, 0.1813, 0.6319], ["O", "2i", 0.4612, 0.6431, 0.6755], ["O", "2i", 0.449, 0.0757, 0.1259]], "relaxed_in": "r²SCAN+rVV10", "starting_structure": "a measured one from the Crystallography Open Database"}, "ground_state": {"method": "r²SCAN+rVV10", "program": "dft", "energy_above_hull_meV_per_atom": 55, "magnetic_order": "none"}, "notes_on_the_results": {"notes": ["The same calculation in plain r²SCAN gives a mean of 102.86 eV. Part of that difference is the core's own, and alike in all of the element's crystals."]}, "run_times": {"this_property": ["HSE06 single point (17 atoms, 32 k-points): 41 s on 16 vCPUs (AMD EPYC).", "r²SCAN DFPT permittivity and Born charges with their ground state (17 atoms, 60 k-points): 35 s on 16 vCPUs (AMD EPYC).", "pydefect, image-charge correction: 2 s on 4 vCPUs (AMD EPYC).", "HSE06 ΔSCF core-level binding energy from a ground state and a spin-polarised core-hole run, 2 runs (68 atoms, 8 k-points): 8.8 to 9.9 min each on 32 vCPUs (AMD EPYC).", "r²SCAN+rVV10 single point (17 atoms, 32 k-points): 7 s on 4 vCPUs (AMD EPYC).", "r²SCAN single point (17 atoms, 32 k-points): 4 s on 4 vCPUs (AMD EPYC).", "r²SCAN ΔSCF core-level binding energy from a ground state and a spin-polarised core-hole run, 2 runs (68 atoms, 8 k-points): 35 to 38 s each on 16 vCPUs (AMD EPYC).", "Together these used 11 vCPU-hours."]}}